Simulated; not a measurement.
{"formula": "RbCd(NO2)3", "space_group": "R3", "property": "Bader charges", "method": {"name": "r²SCAN, with Bader's analysis of the density", "program": "our DFT code", "known_error": "In our tests on over 100 crystals, our DFT code's and VASP's mean charges of an element differed by 0.01 e in the median, and by about 0.3 e at most, in perchlorates, where our DFT code's match a calculation with all the electrons."}, "notes": ["A Bader charge is not an oxidation state: in a salt it's usually smaller, and in an alloy it also counts how the atoms share the space.", "Our own script averages the atoms' charges, and gives any maximum of the density on a bond between two like atoms of a non-metal or metalloid to those atoms.", "The remaining notes are on the crystal's structure and ground state.", "The gap in r²SCAN is typically 20 to 30% too narrow, by our tests."], "caution": "The crystal's structure or ground state is in some doubt; see the notes after the results.", "structure": {"cell": {"a": 7.627, "c": 9.189}, "sites": [["Rb", "3a", 0, 0, 0], ["Cd", "3a", 0, 0, 0.4649], ["N", "9b", 0.1719, 0.3877, 0.3082], ["O", "9b", 0.0032, 0.2339, 0.2833], ["O", "9b", 0.1091, 0.7329, 0.4137]], "relaxed_in": "r²SCAN", "starting_structure": "a measured one from the Crystallography Open Database"}, "values": {"mean_charges_e": {"Rb": 0.92, "Cd": 1.32, "N": 0.49, "O": -0.62}, "mean_basin_volumes_Å3": {"Rb": 25.8, "Cd": 14.4, "N": 9.0, "O": 14.5}}, "ground_state": {"method": "r²SCAN", "program": "our DFT code", "energy_above_hull_meV_per_atom": 98, "magnetic_order": "none"}, "notes_on_the_results": {"notes": ["The remaining notes are on the crystal's structure and ground state.", "Learned potentials relaxed some other structures of this formula and put them higher, and DFT didn't calculate them, so one may still be lower."]}, "run_times": {"this_property": ["Our DFT code, r²SCAN single point with Bader charges (11 atoms, 250 k-points): 18 s on 4 vCPUs (AMD EPYC)."]}}